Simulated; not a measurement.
{"formula": "La3Ti2O7", "space_group": "Fmmm", "property": "orbital make-up of the electronic states", "method": {"name": "r²SCAN+U (U = 1.4 eV on Ti), with Löwdin's projections of the states", "program": "our DFT code", "known_error": "In our tests on eleven compounds of Cr to Ni, VASP's U, which acts on other orbitals than our DFT code's, gave the d states 1 to 9 points more of the valence edge, in one made the lowest empty state another band's, and moved the d states' centre up by up to 0.4 eV and the anion's p down by up to 0.6 in the five where those were compared, while another choice of orbitals often changes a share by 10 to 60% of itself."}, "notes": ["Our DFT code projects the states on free atoms' orbitals, made orthogonal by Löwdin's method, and our own script averages over energy, so counts and shares are approximate.", "A shell's centre is the mean energy of the middle 80% of its filled states, over all its element's atoms, and its marks are the means around their 10% and 90% points. Its count includes its share of the bonds, so a formally empty shell has one too.", "What a shell has below the lowest energy that is counted, as in the 2s bands of N, O and F, is left out, so its count can be short.", "Energies are from the Fermi level, and states are counted down to −12 eV. A shell may have gaps between its marks, so its centre is a mean and needn't be a level. Weight in a distant band can pull a mark far out, and the centre too.", "The U lowers the filled states of the shell that it acts on and raises the empty ones, so these figures depend on its size.", "Densities of states are of both spins, and are converged to about 5%, except beside narrow peaks and in dips. Those at the Fermi level are averaged over about 0.1 eV, so beside a steep edge they take in its tail.", "The rest of the states lies in shells that aren't named, such as most elements' outer s, or in no orbital, as between the atoms. Most metals' empty p shells aren't projected on, so their neighbours' counts and shares take in part of that weight.", "The d shell of La is wide enough to take in part of the neighbours' states, so its weight in the filled states and at the Fermi level can be too high.", "The f shell of La is empty in the free atom, so its count is mixed in from other states, and its weight in the filled states and at the Fermi level depends much on the projection.", "The remaining notes are on the crystal's structure and ground state.", "r²SCAN+U can choose the wrong magnetic order, or give one to a crystal that really has none.", "A U can give moments to a compound with one d electron that really has none, as it does the metal SrVO₃, and VO₂, whose ions really pair.", "With a U, an order of the d orbitals can distort a crystal far more than it really does."], "caution": "The crystal's structure or ground state is in some doubt; see the notes after the results.", "values": {"filled_shells": {"La 5d": {"electrons_per_atom": 1.2, "centre_eV": -5.84, "lower_mark_eV": -7.5, "upper_mark_eV": -0.9}, "La 4f": {"electrons_per_atom": 0.3, "centre_eV": -3.86, "lower_mark_eV": -6.8, "upper_mark_eV": -0.2}, "Ti 3d": {"electrons_per_atom": 2.2, "centre_eV": -4.47, "lower_mark_eV": -7.6, "upper_mark_eV": -0.6}, "O 2p": {"electrons_per_atom": 4.9, "centre_eV": -6.1, "lower_mark_eV": -7.6, "upper_mark_eV": -4.8}}, "states_at_the_fermi_level_per_eV_per_atom": 0.19, "mean_states_per_eV_per_atom_in_ranges_from_the_fermi_level": {"−1.5 to 0 eV": 0.17, "−0.3 to 0 eV": 0.15, "0 to 0.3 eV": 0.3, "0 to 1.5 eV": 1.64}, "shares_at_the_fermi_level_percent": {"Ti 3d": 42, "La 5d": 31, "La 4f": 21, "O 2p": 4, "the rest": 2}, "states_at_the_fermi_level_per_eV_per_atom_of_its_element": {"La 5d": 0.24, "La 4f": 0.16, "Ti 3d": 0.49, "O 2p": 0.014}}, "structure": {"cell": {"a": 5.434, "b": 5.735, "c": 20.561}, "sites": [["La", "4a", 0, 0, 0], ["La", "8i", 0, 0, 0.1843], ["Ti", "8i", 0, 0, 0.4021], ["O", "4b", 0, 0, 0.5], ["O", "8i", 0, 0, 0.2973], ["O", "16j", 0.25, 0.25, 0.0977]], "relaxed_in": "r²SCAN+U (U = 1.4 eV on Ti)", "starting_structure": "a calculated one from the Alexandria database"}, "ground_state": {"method": "r²SCAN+U", "program": "our DFT code", "energy_above_hull_meV_per_atom": 104, "magnetic_order": "antiferromagnetic"}, "notes_on_the_results": {"notes": ["Within 1.5 eV of the Fermi level the density of states, per eV and atom and averaged over about 0.1 eV, is highest (3.12) at +1.00 eV. Unaveraged, it is under 0.002, as in a gap or a very light band, from about −4.29 to −1.34 eV.", "The remaining notes are on the crystal's structure and ground state.", "The crystal's relaxation began in space group I4/mmm with 12 atoms in the primitive cell, and didn't keep that symmetry.", "The lowest calculated mixture of competing phases rests on the fitted energy of Ti, with which that metal's compounds are usually off by 0.1 eV for each of its atoms, and seldom by over 0.3. Alloys and other metal-rich compounds of Ti are left out in r²SCAN+U, and one of them might lower the mixture.", "The electrons with a U may settle in several states, and this is the lowest that a search found in this cell.", "The crystal comes out as a metal with its U, which suits insulators: a U favours moments, and an order of charges or orbitals that would open a gap can be missed."]}, "run_times": {"this_property": ["Our DFT code, r²SCAN+U single point with density of states (24 atoms, 294 k-points, 2,028-point k-mesh for the density of states, spin-polarised): 3.6 min on 16 vCPUs (AMD EPYC)."]}}